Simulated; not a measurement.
{"formula": "VPt3", "space_group": "I4/mmm", "property": "relaxed structure and ground state", "method": {"name": "revPBE", "program": "dft", "in_general": "The crystal is relaxed with density functional theory in a plane-wave PAW code, using revPBE, a GGA functional, with spin. DFT starts from a learned potential's guess (PET-MAD or PET-OMat) where that lies near the starting structure, and from the starting structure too where the guess goes far. A few collinear magnetic orders are tried wherever a moment survives, and the relaxation keeps the starting symmetry unless such an order lowers it. All this is at 0 K, for perfectly ordered crystals, without zero-point energy, spin–orbit coupling, a Hubbard U or long-range dispersion forces."}, "structure": {"cell": {"a": 3.905, "c": 7.964}, "sites": [["V", "2a", 0, 0, 0], ["Pt", "2b", 0, 0, 0.5], ["Pt", "4d", 0, 0.5, 0.25]], "relaxed_in": "revPBE", "starting_structure": "a measured one from the Crystallography Open Database", "before_relaxation": {"space_group": "I4/mmm", "cell": {"a": 3.861, "c": 7.824}, "sites": [["V", "2a", 0, 0, 0], ["Pt", "2b", 0, 0, 0.5], ["Pt", "4d", 0, 0.5, 0.25]]}}, "values": {"volume_Å3_per_atom": 15.18, "density_g_per_cm3": 17.39, "formation_energy_eV_per_atom": -0.464, "band_gap_eV": 0.0, "magnetic_order": "antiferromagnetic", "net_spin_moment_μB_per_formula_unit": 0.0, "largest_atomic_spin_moment_μB": 0.97}, "measured": ["Measured at an unlisted temperature: a = 3.861 Å and c = 7.824 Å (Dwight et al., Acta Crystallographica 14, 75, 1961; COD 2311011). The relaxed volume is 4.1% larger."], "notes_on_the_results": {"notes": ["Relaxed VPt₃: space group I4/mmm, 4 atoms in the primitive cell, 15.18 Å³ per atom, 17.39 g/cm³", "Neighbours: V has 12 Pt (4 at 2.76 and 8 at 2.79 Å) [cuboctahedron]. Pt1 has 4 V at 2.76 Å and 8 Pt at 2.79 Å [cuboctahedron]. Pt2 has 8 Pt (4 at 2.76 and 4 at 2.79 Å) and 4 V at 2.79 Å [cuboctahedron]. The shortest V–V distance is 3.91 Å.", "Formation energy: −0.464 eV per atom, from bcc V (space group Im-3m) and fcc Pt (space group Fm-3m).", "Magnetism: antiferromagnetic, with no net moment. Spins are opposed in all of the V–V pairs at 3.91 Å and in half at 4.85 Å. The spins form alternating (110) layers, 2.8 Å apart. The moments within atomic spheres, whose radii are about 0.4 of each atom's shortest bond and so grow with it, are V ±0.97, Pt1 ±0.06 μB.", "This is the lowest state found from five collinear starts. On the structure relaxed from parallel spins, rougher runs with fewer k-points give the states these energies in meV per V, by the share of V–V pairs that are opposed: this order (all at 3.90 Å and half at 4.84 Å), −13.9; none at 3.90 Å and all at 4.84 Å, −0.2; parallel, 0; no moments, +23. With each relaxed and with the full k-points, this state lies 14.4 meV per V below parallel spins.", "Band gap (revPBE): none, so it is a metal. The density of states at the Fermi level, averaged over about 0.1 eV, is 0.83 per eV per atom."]}, "run_times": {"this_calculation": ["The learned potential PET-OMat, first guess at the structure, which DFT may not use (4 atoms): 9 s on 4 vCPUs (Intel Xeon).", "revPBE single point, 5 runs: from 4 s (4 atoms, 147 k-points, spin-polarised) to 11 s (8 atoms, 300 k-points, spin-polarised, light settings) on 4 vCPUs, summing to 32 s.", "revPBE single point (8 atoms, 1,728 k-points, spin-polarised): 54 s on 16 vCPUs (Intel Xeon).", "revPBE relaxation (4 atoms, 600 k-points, spin-polarised, 5 steps): 10 s on 4 vCPUs (Intel Xeon).", "revPBE relaxation, 2 runs (spin-polarised, 4 steps): 15 s (4 atoms, 3,456 k-points) and 31 s (8 atoms, 1,728 k-points) on 16 vCPUs (Intel Xeon).", "revPBE single point (8 atoms, 300 k-points, spin-polarised, light settings): 43 s on 4 vCPUs (Intel Xeon).", "revPBE single point with band energies (8 atoms, 1,728 k-points, bands at 302 k-points, spin-polarised): 31 s on 16 vCPUs (AMD EPYC).", "Together these used 41 vCPU-minutes."]}}